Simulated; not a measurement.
{"formula": "Mg3Rh3In2", "space_group": "Pmmm", "property": "relaxed structure and formation energy", "method": {"name": "r²SCAN", "program": "dft", "known_error": "On alloys and other crystals with few anions or none in our tests, it missed measured formation enthalpies by 0.05 eV per atom and volumes by 1.5% on average. Its competing phases and elements may have used any of our builds. Put on one zero, their energies agreed within 0.13 meV per atom in nine of ten, but about one magnetic run in fifty ended in another state."}, "notes": ["The hull is built from a list of measured and predicted phases of these elements, in the same method. Most of those were relaxed by a learned potential and then loosely by DFT, which in a few left the potential's cell as it was.", "In our tests the cohesive energies of 22 transition metals missed by 0.4 eV per atom on average, and a compound carries its elements' errors in proportion.", "The states at the Fermi level are averaged over about 0.1 eV.", "A label such as Mg1 counts that element's sites, in the structure's order.", "The formation energy is relative to hcp Mg, fcc Rh and tetragonal In.", "Our list of phases has no other structure of this formula, so none was compared."], "values": {"formation_energy_eV_per_atom": -0.468, "energy_above_hull_meV_per_atom": 52, "cohesive_energy_eV_per_atom": 3.75, "band_gap_eV": 0.0, "states_at_fermi_level_per_eV_per_atom": 0.3, "unenhanced_sommerfeld_coefficient_mJ_per_K2_per_mol_of_atoms": 0.72, "density_g_per_cm3": 7.59, "volume_Å3_per_atom": 16.71, "magnetic_order": "none", "dimensions_of_bonding": 3, "is_polar": false, "nearest_neighbours_Å": {"Mg–Rh": 2.67, "Rh–In": 2.72, "Mg–In": 2.88}, "neighbours": {"Mg1": "4 In at 2.88 Å, 4 Mg at 2.93 Å and 4 Rh at 3.07 Å [cuboctahedron]", "Mg2": "6 Rh (2 at 2.67, 2 at 2.69 and 2 at 2.95 Å), 2 Mg at 2.93 Å and 4 In at 3.07 Å", "Rh1": "4 Mg at 2.67 Å, 4 In at 2.75 Å and 4 Rh at 3.07 Å [distorted cuboctahedron]", "Rh2": "4 In at 2.86 Å and 8 Mg (4 at 2.95 and 4 at 3.07 Å) [cuboctahedron]", "Rh3": "4 Mg at 2.69 Å, 4 In at 2.72 Å and 4 Rh at 3.07 Å [distorted cuboctahedron]", "In": "6 Rh (2 at 2.72, 2 at 2.75 and 2 at 2.86 Å) and 6 Mg (2 at 2.88 and 4 at 3.07 Å)"}, "shortest_distances_of_other_pairs_Å": {"In–In": 3.33}, "lowest_mixture_of_other_formulas": [{"formula": "MgRhIn", "space_group": "P4_2/mmc", "share_of_atoms": 0.562, "formation_energy_eV_per_atom": -0.513, "structure_is_from": "Alexandria"}, {"formula": "MgRh2In", "space_group": "Fm-3m", "share_of_atoms": 0.25, "formation_energy_eV_per_atom": -0.602, "structure_is_from": "the Materials Project"}, {"formula": "Mg2Rh", "space_group": "I4/mmm", "share_of_atoms": 0.188, "formation_energy_eV_per_atom": -0.429, "structure_is_from": "the Materials Project"}], "energy_above_that_mixture_meV_per_atom": 52}, "structure": {"cell": {"a": 4.31, "b": 4.364, "c": 7.107}, "sites": [["Mg", "1a", 0, 0, 0], ["Mg", "2s", 0.5, 0, 0.2783], ["Rh", "1c", 0, 0, 0.5], ["Rh", "1f", 0.5, 0.5, 0], ["Rh", "1h", 0.5, 0.5, 0.5], ["In", "2r", 0, 0.5, 0.2654]], "relaxed_in": "r²SCAN", "before_relaxation": {"source": "a calculated one from the Alexandria database", "space_group": "Pmmm", "cell": {"a": 4.321, "b": 4.368, "c": 7.269}, "sites": [["Mg", "1a", 0, 0, 0], ["Mg", "2s", 0.5, 0, 0.279], ["Rh", "1c", 0, 0, 0.5], ["Rh", "1f", 0.5, 0.5, 0], ["Rh", "1h", 0.5, 0.5, 0.5], ["In", "2r", 0, 0.5, 0.2649]]}}, "notes_on_the_results": {"notes": ["DFT reaches this structure both by itself and after a learned potential has taken the relaxation's first steps. No distortion of lower symmetry was looked for, except any that an order of spins or orbitals brings, so the crystal may be unstable against one.", "No lower state came from starting with parallel or opposed spins."]}, "run_times": {"relaxation_and_ground_state": ["The learned potential PET-MAD, first guess at the structure, which DFT may not use (8 atoms): 12 s on 4 vCPUs (AMD EPYC).", "r²SCAN single point, 10 runs (8 atoms): from 5 s (240 k-points, light settings) to 18 s (240 k-points, spin-polarised, light settings) on 4 vCPUs, summing to 2.0 min.", "r²SCAN single point, 4 runs (16 atoms, spin-polarised, light settings): from 10 s (120 k-points) to 16 s (128 k-points) on 16 vCPUs, summing to 52 s.", "r²SCAN relaxation, 2 runs (8 atoms): 7 s (294 k-points, 6 steps) and 12 s (640 k-points, 5 steps) on 16 vCPUs (AMD EPYC).", "r²SCAN relaxation (8 atoms, 100 k-points, 5 steps): 9 s on 4 vCPUs (AMD EPYC).", "r²SCAN single point with band energies (8 atoms, 336 k-points, bands at 294 k-points): 9 s on 16 vCPUs (Intel Xeon).", "Together these used 31 vCPU-minutes."]}}